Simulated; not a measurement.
{"what": "The passage of one Ar atom from the gas through monolayer 1H-MoSe₂ with a vacancy of one Mo and three of its Se neighbours (cut from the upper face).", "series": ["Gases through monolayer 1H-MoSe₂ with a vacancy of one Mo and three of its Se neighbours (cut from the upper face) (the gas changes)", "Ar through openings in monolayer 1H-MoSe₂ (the opening changes)"], "method": "Plane-wave PAW DFT in VASP 6.6.1, with Gaussian smearing of 0.01 eV, and a correction of the energy for the cell's dipole. Structures, and every value that names no other method, are from r²SCAN+rVV10 on Γ alone, at its own lattice constant. Structures, paths and vibrations are on quicker settings (450 eV, coarser grids and softer datasets), and the values under energies are single points at 500 eV. At each minimum and top the next lower total moment was tried too. So was the next higher, if the free guest and the empty sheet have that much, if moments were opposed, or if the gap for turning a spin was under 1.2 eV. Where a low-lying state had two or more unpaired electrons on separate atoms, one start with those opposed was tried as well. The values of HSE06+D3(BJ), rev-vdW-DF2, RPBE+D3(0) are single points at those structures, from r²SCAN+rVV10's lowest spin state and any of another total within 0.4 eV, and not their own minima or saddles. D3 is added by the library dftd3, with no three-body term. Each value under energies includes the change that r²SCAN+rVV10 gave on a shifted 2×2 k-mesh. The periodic cell is neutral, with one guest, and the sheet free-standing, with no substrate or field. Spin is collinear, with no spin–orbit coupling. Energies are static, with no zero-point or thermal terms, except where they say so.", "search": "The learned potential PET-MAD-S 1.6 proposed the structures. It relaxed the gas from 36 random places and turns within the sheet, each at a fixed height and within 2.1 Å of the defect's middle, and from ten above it. From 6 of the lowest of those in which the gas and the sheet stayed whole, it pulled the gas out to both sides, which gave 6 whole ways through. r²SCAN+rVV10 followed the lowest 2 unlike ones from end to end, by our own optimiser: each image was relaxed across the path, with a spring to its proposed place, and the saddles of any highest humps were then converged with no spring. A saddle's order was tested only in the gas's own vibrations. Minima were relaxed in r²SCAN+rVV10 with every atom free and the cell fixed. No way was tried on which the gas comes out in pieces or changes atoms with the sheet, and reactions weren't searched for, so a lower route or minimum may exist.", "lab_check": "This kind missed four of its five marks against measurements, in r²SCAN+rVV10, one of them only for want of two rates. The barriers out of bilayer silica's cage for Ar, Kr and Xe are 1% under, 11% over and 22% over those that we infer from release temperatures on Ru (Zhong et al., Adv. Funct. Mater. 29, 1806583), so their rise from Ar to Xe is 57% too steep. Ten wells on graphene are 19% deeper in all than values scaled from graphite's, and neon's twice as deep. Three wells' heights are within 4%. Of twelve measured limits on rates through perfect sheets, ten are met, and for two we have no rate. We found no measured barrier for a known vacancy, boundary or hole, so those are unchecked.", "known_errors": "The search can miss a lower path or minimum. Eight random cases were searched again, harder and from another seed: seven gave the same within 2 meV, and one a top 16% higher. In cells 1.8 times as large, three cases on graphene and h-BN had tops and wells within 7%. The other functionals are at the main one's lattice constant, so part of their spread is strain. In graphene and h-BN, RPBE gains about 0.8 eV for each Å by which the sheet's bonds lengthen in all, which can be most of a low barrier, and rev-vdW-DF2 a third of that. On the chalcogenides that turns the relaxations' noise into up to 0.01 eV, or all of helium's well. ", "definitions": "Energies count from the free, relaxed gas and the empty sheet, unless they say otherwise. The path runs from above the sheet to below it. A height is that of the gas's centre of mass over the sheet's middle plane, as that lies about the opening. A well is a minimum in which the gas is whole, and none of its atoms lies within 1.2 times their covalent radii's sum of one of the sheet's. A minimum that fails that test counts as bonded, but for a noble gas's. The energy that is simply called the well's is that of the lowest before the path's first hump, or where the faces are alike, of any deeper one after its last, whose mirror image would come first. One within the opening is any between the first and last humps, and can lie outside the sheet. The contacts are the shortest, and the tightest for the atoms' covalent radii, and needn't be whole shells. An element's widening is the mean move, away from the gas and within the sheet's plane, of its atom that is nearest to the gas and any up to 0.3 Å further.", "empty_sheet": {"cell": "Mo26Se51", "lattice_constant_A": 3.308, "faces_are_alike": false, "widest_straight_channel_radius_to_the_nuclei_A": 1.81, "cell_moment_muB": 0, "gap_between_the_cells_levels_at_Γ_eV": {"r²SCAN+rVV10": 0.89, "HSE06+D3(BJ)": 1.3}, "about": "It was relaxed from the lowest form that an earlier search, in our DFT code, had found from starts near the plain cut. One whose atoms have hopped to other sites could be lower.", "largest_move_as_the_opening_relaxed_A": 2.61, "rebuilt": "The form that is used here has moved one Se from a height of -1.7 to 0.9 Å."}, "free_gas": {"moment_muB": 0}, "outcome": "At the path's start one of the sheet's atoms has gone over to its other face, so the well there is of another form of the opening, and isn't given. The path's images include that atom's move, which the gas needn't cause.", "energies": {"top_over_the_free_gas_eV": {"r²SCAN+rVV10": 3.25, "HSE06+D3(BJ)": 2.91, "rev-vdW-DF2": 3.39, "RPBE+D3(0)": 3.6}, "well_within_the_opening_over_the_free_gas_eV": {"r²SCAN+rVV10": -0.144, "HSE06+D3(BJ)": -0.189, "rev-vdW-DF2": -0.13, "RPBE+D3(0)": -0.133}, "top_over_the_well_within_the_opening_eV": {"r²SCAN+rVV10": 3.39, "HSE06+D3(BJ)": 3.09, "rev-vdW-DF2": 3.52, "RPBE+D3(0)": 3.73}}, "agreement": {"top_over_the_free_gas": "The 4 functionals span 0.69 eV (21% of r²SCAN+rVV10's value), and agree on the sign."}, "with_tighter_settings": {"about": "r²SCAN+rVV10's energies over the free guest and the empty sheet, in eV, repeated at 600 eV with a finer grid and most metals' harder datasets, both without the finer k-mesh.", "top_of_the_path": {"usual": 3.251, "tighter": 3.232}, "well_within_the_opening": {"usual": -0.144, "tighter": -0.145}}, "the_gas's_vibrations_per_cm": {"about": "Harmonic, with the sheet held still, and negative where imaginary. Those under about 100 are within the noise.", "at_the_top": [138, 217], "along_the_path": -88}, "what_zero_point_energy_would_add_to_the_top_eV": 0.022, "rates": {"about": "Passages a second through one opening, from the gas at 1 bar, by harmonic transition-state theory with no tunnelling: the prefactor times exp(−top/kT). The prefactor has the ideal gas's free energy, and its vibrations and zero-point energy, free and at the top, with the sheet held still and soft or imaginary modes taken as at least 50 cm⁻¹. It counts one saddle, however many alike there are, and assumes that the opening is empty, so it's rough, by a factor of ten or more. A method whose rate would exceed that at which the gas arrives at the channel is left out.", "at_25_C": {"the_gas's_entropy_J_per_mol_K": 155, "log10_of_arrivals_per_s": 8.4, "log10_of_the_prefactor_per_s": 5.9, "log10_of_the_rate_per_s": {"r²SCAN+rVV10": -49.0, "HSE06+D3(BJ)": -43.3, "rev-vdW-DF2": -51.4, "RPBE+D3(0)": -54.9}, "spread_in_decades": 11.7}, "at_400_C": {"the_gas's_entropy_J_per_mol_K": 172, "log10_of_arrivals_per_s": 8.2, "log10_of_the_prefactor_per_s": 6.1, "log10_of_the_rate_per_s": {"r²SCAN+rVV10": -18.2, "HSE06+D3(BJ)": -15.7, "rev-vdW-DF2": -19.3, "RPBE+D3(0)": -20.8}, "spread_in_decades": 5.2}}, "well_within_the_opening": {"height_A": 3.63, "from_the_axis_A": 1.79, "closest_contacts_A": ["Ar to Se 3.84", "Ar to Se 3.84", "Ar to Se 3.94", "Ar to Se 3.97", "Ar to Se 3.97", "Ar to Mo 4.32"], "bader_charge_e": -0.01, "widening_A": {"Se": 0.0, "Mo": 0.0}, "largest_move_of_a_sheet_atom_A": 0.01, "cell_moment_muB": 0, "gap_between_the_cells_levels_at_Γ_eV": {"r²SCAN+rVV10": 0.89, "HSE06+D3(BJ)": 1.3}}, "top_of_the_path": {"from_the_axis_A": 0.45, "closest_contacts_A": ["Ar to Mo 3.11", "Ar to Mo 3.11", "Ar to Se 3.00", "Ar to Se 3.00", "Ar to Se 3.01", "Ar to Mo 3.50"], "bader_charge_e": -0.08, "widening_A": {"Mo": 0.14, "Se": 0.64}, "largest_move_of_a_sheet_atom_A": 1.6, "cell_moment_muB": 0, "largest_opposed_moments_in_the_atoms'_spheres_muB": {"r²SCAN+rVV10": [0.69, -0.69], "HSE06+D3(BJ)": [0.86, -0.86], "rev-vdW-DF2": [0.23, -0.23], "RPBE+D3(0)": [0.42, -0.42]}, "gap_between_the_cells_levels_at_Γ_eV": {"r²SCAN+rVV10": 0.71, "HSE06+D3(BJ)": 1.21}, "energy_of_deforming_the_sheet_alone_eV": 2.14}, "path": {"about": "In r²SCAN+rVV10 on the quicker settings and the coarser mesh, with the smearing's entropy. Here energies count from the first image, in which the gas is already near the sheet. The images include the saddles that were climbed. The others are only roughly relaxed, on springs, and can lie a few per cent over those. Of two humps that mirror each other only one was climbed.", "images_eV": [0.0, 0.0, 0.13, 0.39, 0.01, 0.0, 0.1, 0.35, 0.82, 1.43, 2.18, 2.84, 3.36, 3.43, 3.41, 2.74, 1.79, 0.94, 0.31, 0.02, -0.06, -0.04], "saddles": [{"eV": 3.43}], "other_paths_tops_eV": [3.43]}, "structures": {"about": "Cartesian positions in Å, from r²SCAN+rVV10, of the guest and then of 24 of the sheet's atoms about its way.", "cell": [[14.884, 8.593, 0.0], [-14.884, 8.593, 0.0], [0.0, 0.0, 17.0]], "empty": ["Mo 3.38 0.04 -0.09", "Se 4.93 -0.96 1.61", "Se 4.98 -0.91 -1.74", "Se -3.30 1.85 1.64", "Se -3.29 1.95 -1.73", "Se 1.49 -0.78 -1.32", "Mo -1.70 2.83 -0.02", "Se 0.00 1.38 0.90", "Se -1.67 4.69 1.65", "Se -1.63 4.73 -1.67", "Mo 1.70 2.83 -0.02", "Se 3.30 1.85 1.64", "Se 3.29 1.95 -1.73", "Se 1.67 4.69 1.65", "Se 1.63 4.73 -1.67", "Mo -1.67 -2.89 -0.21", "Se 0.00 -3.61 1.54", "Se 0.00 -3.85 -1.81", "Mo 1.67 -2.89 -0.21", "Se 3.24 -3.75 1.56", "Se -4.93 -0.96 1.61", "Se -4.98 -0.91 -1.74", "Mo -3.38 0.04 -0.09", "Se -1.49 -0.78 -1.32"], "well_within_the_opening": ["Ar 1.57 -0.87 3.72", "Mo 3.39 0.04 -0.09", "Se 4.93 -0.96 1.62", "Se 4.98 -0.91 -1.74", "Se -3.30 1.85 1.64", "Se -3.29 1.95 -1.73", "Se 1.48 -0.77 -1.31", "Mo -1.70 2.83 -0.02", "Se 0.00 1.38 0.90", "Se -1.67 4.69 1.65", "Se -1.63 4.73 -1.67", "Mo 1.70 2.83 -0.02", "Se 3.31 1.86 1.64", "Se 3.29 1.95 -1.73", "Se 1.67 4.69 1.65", "Se 1.63 4.73 -1.67", "Mo -1.67 -2.89 -0.21", "Se 0.00 -3.61 1.54", "Se 0.00 -3.85 -1.81", "Mo 1.67 -2.89 -0.21", "Se 3.24 -3.75 1.56", "Se -4.93 -0.96 1.61", "Se -4.98 -0.91 -1.74", "Mo -3.38 0.04 -0.09", "Se -1.49 -0.78 -1.33"], "top_of_the_path": ["Ar 0.00 0.45 -0.16", "Mo 3.44 -0.18 -0.27", "Se 4.92 -1.07 1.54", "Se 5.12 -0.99 -1.86", "Se -3.22 1.63 1.63", "Se -3.00 1.98 -1.53", "Se 1.88 -1.06 -1.96", "Mo -1.55 3.09 0.38", "Se 0.00 2.35 2.17", "Se -1.73 4.99 1.91", "Se -1.54 4.77 -1.47", "Mo 1.55 3.09 0.38", "Se 3.22 1.62 1.63", "Se 3.00 1.98 -1.53", "Se 1.73 4.99 1.91", "Se 1.54 4.77 -1.47", "Mo -1.85 -2.92 -0.44", "Se 0.00 -3.44 1.26", "Se 0.00 -3.83 -1.97", "Mo 1.85 -2.92 -0.44", "Se 3.28 -3.73 1.46", "Se -4.92 -1.07 1.54", "Se -5.12 -0.99 -1.86", "Mo -3.44 -0.18 -0.27", "Se -1.88 -1.06 -1.95"]}, "run_times": ["r²SCAN+rVV10 relaxations of the perfect sheet's unit in VASP, at eight lattice constants (3 atoms): 997 s on 32 vCPUs (AMD EPYC).", "r²SCAN+rVV10 relaxation in VASP, with any trials of other spin states, 8 runs (77 to 78 atoms): 1,501 to 4,164 s each on 32 vCPUs (AMD EPYC, Intel Xeon).", "a search for resting places and paths, by the learned potential PET-MAD-S 1.6 (78 atoms): 847 s on 8 vCPUs (AMD EPYC).", "r²SCAN+rVV10 relaxation of one image across its path, in VASP, 74 runs (78 atoms): 696 to 15,222 s each on 16 vCPUs (AMD EPYC, Intel Xeon).", "r²SCAN+rVV10 search for a saddle in VASP, with the guest's vibrations and any trials of other spin states there, 3 runs (78 atoms): 5,431 to 6,729 s each on 32 vCPUs (AMD EPYC).", "single points in VASP, with any trials of other spin states, by r²SCAN+rVV10, rev-vdW-DF2, RPBE+D3(0), 4 runs (77 to 78 atoms): 9,950 to 18,957 s each on 16 vCPUs (AMD EPYC, Intel Xeon).", "single points in VASP, with any trials of other spin states, by r²SCAN+rVV10, HSE06+D3(BJ), 4 runs (77 to 78 atoms): 4,482 to 12,857 s each on 32 vCPUs (AMD EPYC, Intel Xeon).", "single points in VASP, with any trials of other spin states, by r²SCAN+rVV10, 5 runs (1 to 78 atoms): 186 to 6,427 s each on 32 vCPUs (AMD EPYC, Intel Xeon).", "single points in VASP, with any trials of other spin states, by r²SCAN+rVV10 (77 atoms): 9,124 s on 16 vCPUs (Intel Xeon).", "single points in VASP, with any trials of other spin states, by r²SCAN+rVV10, rev-vdW-DF2, RPBE+D3(0) (1 atoms): 241 s on 8 vCPUs (AMD EPYC).", "single points in VASP, with any trials of other spin states, by r²SCAN+rVV10, HSE06+D3(BJ) (1 atoms): 191 s on 8 vCPUs (AMD EPYC).", "single points in VASP, with any trials of other spin states, by r²SCAN+rVV10 (1 atoms): 88 s on 8 vCPUs (AMD EPYC)."]}